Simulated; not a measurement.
{"formula": "Tl2Ta2O7", "space_group": "Fd-3m", "property": "Bader charges", "method": {"name": "r²SCAN, with Bader's analysis of the density", "program": "our DFT code", "known_error": "In our tests on over 100 crystals, our DFT code's and VASP's mean charges of an element differed by 0.01 e in the median, and by about 0.3 e at most, in perchlorates, where our DFT code's match a calculation with all the electrons."}, "notes": ["Sites are numbered by element in the order of the structure's list, and are given only where an element's atoms differ by 0.05 e or more.", "A Bader charge is not an oxidation state: in a salt it's usually smaller, and in an alloy it also counts how the atoms share the space.", "Our own script averages the atoms' charges, and gives any maximum of the density on a bond between two like atoms of a non-metal or metalloid to those atoms.", "Electrons between the atoms, as in an electride, count as an atom's unless the density has a maximum there.", "The values leave out spin–orbit coupling."], "caution": "The crystal's structure or ground state is in some doubt; see the notes after the results.", "values": {"mean_charges_e": {"Tl": 1.21, "Ta": 3.05, "O": -1.22}, "charges_of_unlike_sites_e": {"O1": -0.92, "O2": -1.27}, "mean_basin_volumes_Å3": {"Tl": 19.9, "Ta": 9.0, "O": 13.1}}, "structure": {"origin_choice": 2, "cell": {"a": 10.624}, "sites": [["Tl", "16c", 0, 0, 0], ["Ta", "16d", 0.5, 0.5, 0.5], ["O", "8a", 0.125, 0.125, 0.125], ["O", "48f", 0.4384, 0.125, 0.125]], "relaxed_in": "r²SCAN", "starting_structure": "a calculated one from the Alexandria database"}, "ground_state": {"method": "r²SCAN", "program": "our DFT code", "energy_above_hull_meV_per_atom": 48, "magnetic_order": "none"}, "notes_on_the_results": {"notes": ["The remaining notes are on the crystal's structure and ground state.", "The ground state's bands, in r²SCAN, touch or overlap only slightly, and that functional can close a real gap.", "Spin–orbit coupling takes the ground state's density of states at the Fermi level from 0.04 to 0.01 per eV per atom."]}, "run_times": {"this_property": ["Our DFT code, r²SCAN single point with Bader charges (22 atoms, 7×7×7 k-mesh): 41 s on 4 vCPUs (Intel Xeon)."]}}